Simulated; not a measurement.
{"formula": "Nb4AlC3", "space_group": "P6_3/mmc", "property": "the elastic constants, and the bulk, shear and Young's moduli", "method": {"name": "small strains, starting from the crystal as relaxed in vdW-DF3-opt2", "program": "VASP 6.6.1", "run_in": "vdW-DF3-opt2", "as_run": ["VASP strained the relaxed crystal, in vdW-DF3-opt2."], "in_general": "The cell is strained slightly along each independent direction, its atoms are relaxed, and the elastic constants are read from the stresses, in the ground state's own method and magnetic order. The moduli are Hill's means for a dense polycrystal at 0 K. They say how a perfect crystal gives at first, and nothing of when it yields or breaks. Our DFT code, VASP or ABINIT gives the forces and stresses, and our own scripts fit the constants to them. Outside our DFT code they also relax the atoms, and they correct VASP's stress for its cutoff."}, "notes": ["VASP strained the relaxed crystal, in vdW-DF3-opt2."], "caution": "Some of these results are doubtful; see the notes after them.", "structure": {"cell": {"a": 3.136, "c": 24.211}, "sites": [["Nb", "4e", 0, 0, 0.1571], ["Nb", "4f", "1/3", "2/3", 0.055], ["Al", "2c", "1/3", "2/3", 0.25], ["C", "2a", 0, 0, 0], ["C", "4f", "1/3", "2/3", 0.6084]], "relaxed_in": "vdW-DF3-opt2", "starting_structure": "a calculated one from the Materials Project"}, "values": {"bulk_modulus_in_GPa": 223, "shear_modulus_in_GPa": 150, "Young's_modulus_in_GPa": 368}, "notes_on_the_results": {"notes": ["Elastic constants in GPa (atoms relaxed under strains of about 2%, x along a and y in the plane of a and b): C₁₁ = 434, C₁₂ = 128, C₁₃ = 135, C₃₃ = 351, C₄₄ = 165.", "A polycrystal, by Hill's mean: bulk modulus 223 GPa, shear modulus 150 GPa, Young's modulus 368 GPa, Poisson's ratio 0.23.", "A strain moves atoms by up to 0.07 Å, so a constant may depend on the strain's size."]}, "run_times": {"this_calculation": ["The learned potential PET-OMat, finite-difference Hessian to precondition DFT's relaxation, 5 runs (16 atoms): 9 to 17 s each on 4 vCPUs (AMD EPYC), summing to 70 s.", "VASP, vdW-DF3-opt2 relaxation in a fixed cell for the elastic constants, 5 runs (16 atoms, 972 k-points): from 7.2 min (3 steps) to 32 min (4 steps) on 32 vCPUs (AMD EPYC), summing to 82 min.", "VASP, vdW-DF3-opt2 single point for the elastic constants (16 atoms, 972 k-points): 3.2 min on 32 vCPUs (AMD EPYC).", "Together these used 46 vCPU-hours."]}}